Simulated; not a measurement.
{"material": "amorphous Ge₂₉Se₇₁", "family": "infrared chalcogenide glasses", "design": {"base": "Se", "second": "Ge", "second_percent": 29, "third": null, "third_percent": 0, "fourth": null, "fourth_percent": 0}, "nominal_atomic_percent": {"Ge": 29.0, "Se": 71.0}, "method": "One cell of this glass, which learned potentials quenched from the melt and DFT then relaxed. One cell's values scatter about the glass's. The melts were cooled under a load, which was chosen to bring six trial glasses near their measured densities. So fast a quench leaves more disorder than a real glass has, and the composition may really crystallise or unmix. VASP then calculated the cells in r²SCAN+rVV10 at one k-point, without spin. A cell counts as relaxed if no force is over 0.15 eV/Å. A learned potential proposes how the ions follow a strain or a field, and directions in which it slides are pinned. That can leave one cell's modulus a fifth too high. The moduli are Voigt's averages, an upper bound. Neighbours are counted within 0.4 Å of the sum of their covalent radii but not across four-membered rings, and their means are over the atoms. The mean bond length averages each kind of bond's median. The formation energy is from the elements' crystals and molecules, whose runs had their own cutoff and k-meshes, with no correction. The electrons' responses are plain r²SCAN's. The spectrum is of independent electrons on a finer mesh, with the empty bands raised by HSE06's shift. Tauc's line is fitted where α is 100,000 to 400,000 per cm. The index is at 1550 nm, from that spectrum alone. The index leaves out the defects' absorption, below the Tauc gap or under 0.25 eV in r²SCAN. A nearly gapless cell's index can be a fifth from the others'.", "check_against_measurements": {"summary": "Against measurements on chalcogenide films and glasses, this method's mean error, and its root-mean-square error in a change, were: density 3% low and 4% (32 cases, and 1 with no value); Young's modulus 14% low and 20% (32 cases); index 7% high and 11% (18 cases); dielectric constant κ 4% high and 24% (8 cases, and 2 with no value); Tauc gap 22% low and 29% (27 cases). Over amorphous materials of all sorts, they were 1% high and 2% for 50 bond lengths, and 1% high and 13% for 53 coordination numbers. Between like materials the Tauc gap did no better than predicting no change. There were too few cases to judge dielectric constant κ. No formation energy or thermal conductivity was compared.", "properties": {"density": {"bar": "met", "least_change_taken_as_resolved": "10%"}, "Young's modulus": {"bar": "missed, with an error in a change of 20%, against a bar of 13% and 44% for predicting no change", "least_change_taken_as_resolved": "22%"}, "refractive index": {"bar": "missed, with an error in a change of 11%, against a bar of 3.5% and 22% for predicting no change", "least_change_taken_as_resolved": "13%"}, "mean bond length": {"bar": "missed, with an error in a change of 2.7% among films, against a bar of 2% and 22% for predicting no change", "least_change_taken_as_resolved": "4%"}, "mean coordination number": {"bar": "missed, with an error in a change of 13% (15% among films), against a bar of 10% and 69% for predicting no change", "least_change_taken_as_resolved": "17%"}}, "failed": {"Tauc gap, between like materials": "an error in a change of 29%, against a bar of 9% and 24% for predicting no change"}}, "atoms_in_the_cell": {"Ge": 29, "Se": 71}, "density_g_per_cm3": 4.157, "youngs_modulus_gpa": 13.354, "mean_coordination": 2.58, "mean_bond_length_angstrom": 2.379, "formation_energy_ev_per_atom": -0.181, "static_dielectric_constant": 7.23, "refractive_index": 2.388, "tauc_gap_ev": 1.704, "bulk_modulus_gpa": 10.2, "shear_modulus_gpa": 5.209, "electronic_dielectric_constant": 5.691, "hse06_gap_between_levels_at_gamma_ev": 1.886, "failures": [], "structure_from_the_learned_potential": {"cubic_cell_side_angstrom": 14.695, "positions_angstrom": {"Ge": [[9.088, 2.821, 4.864], [12.213, 13.758, 11.264], [5.679, 8.223, 3.016], [3.293, 5.754, 10.294], [14.085, 6.444, 1.951], [14.681, 11.296, 10.085], [2.193, 1.74, 1.482], [7.743, 12.275, 7.549], [4.629, 0.039, 1.128], [6.58, 4.054, 13.309], [12.988, 10.839, 6.972], [11.097, 4.752, 2.719], [1.032, 10.114, 12.767], [2.411, 13.821, 3.926], [7.968, 9.41, 0.646], [6.21, 0.414, 12.625], [3.858, 14.424, 9.996], [1.796, 3.093, 10.01], [4.56, 14.103, 7.058], [4.522, 7.874, 6.456], [5.237, 5.344, 5.172], [9.482, 3.926, 14.299], [10.921, 6.48, 8.508], [12.163, 2.291, 12.577], [0.886, 8.639, 0.594], [9.789, 9.132, 7.734], [8.735, 13.434, 10.258], [12.929, 4.527, 9.742], [13.917, 11.704, 4.284]], "Se": [[1.527, 7.385, 2.484], [0.357, 10.274, 8.004], [3.942, 8.905, 8.54], [11.76, 2.448, 2.893], [4.261, 12.974, 2.666], [12.579, 4.551, 12.109], [4.734, 13.402, 11.973], [4.599, 9.488, 4.719], [5.171, 5.976, 13.463], [8.843, 13.883, 3.801], [13.09, 6.868, 9.399], [13.691, 13.354, 9.473], [8.156, 0.788, 11.341], [6.055, 10.82, 0.486], [8.025, 8.661, 2.89], [8.204, 10.241, 6.397], [2.147, 7.562, 9.201], [5.737, 3.031, 5.53], [7.955, 1.305, 3.375], [10.662, 1.874, 14.359], [11.392, 10.563, 8.694], [7.992, 7.784, 13.583], [5.3, 6.695, 11.245], [3.704, 3.889, 8.882], [1.891, 0.839, 10.748], [10.093, 10.32, 0.145], [3.317, 12.671, 8.477], [13.309, 13.808, 13.379], [10.367, 12.302, 11.59], [9.411, 13.909, 8.018], [1.314, 10.951, 0.274], [3.093, 6.067, 5.919], [14.3, 4.474, 0.579], [4.737, 8.922, 0.932], [14.217, 1.276, 13.205], [6.245, 13.007, 5.831], [13.165, 9.552, 4.99], [1.874, 4.031, 1.016], [8.635, 4.462, 12.142], [10.695, 7.438, 6.358], [9.941, 8.979, 12.873], [1.677, 4.756, 11.719], [9.151, 7.706, 9.562], [5.44, 0.894, 8.683], [2.722, 0.227, 14.407], [13.325, 12.066, 2.024], [10.008, 13.523, 1.815], [12.858, 12.999, 5.958], [5.018, 2.46, 12.539], [3.094, 0.615, 5.66], [1.593, 11.691, 4.597], [5.339, 5.885, 2.859], [1.766, 7.906, 13.196], [2.14, 11.361, 11.122], [6.758, 14.384, 0.143], [4.415, 2.114, 2.262], [12.716, 6.081, 3.842], [14.479, 3.1, 8.689], [7.708, 3.126, 6.803], [13.53, 10.144, 11.826], [7.452, 3.653, 0.773], [7.003, 11.879, 9.763], [9.029, 4.967, 3.833], [13.24, 8.264, 0.671], [10.85, 4.123, 8.602], [0.766, 0.614, 3.021], [11.39, 2.347, 5.213], [6.604, 6.723, 6.52], [11.469, 1.217, 10.577], [10.894, 5.626, 0.514], [12.234, 14.112, 2.257]]}}, "structure_relaxed_by_dft": {"cubic_cell_side_angstrom": 14.551, "positions_angstrom": {"Ge": [[9.047, 2.745, 4.854], [12.229, 13.682, 11.084], [5.682, 8.144, 2.973], [3.198, 5.719, 10.213], [14.009, 6.414, 2.078], [14.53, 11.153, 9.915], [2.178, 1.792, 1.507], [7.65, 12.202, 7.46], [4.608, 0.041, 1.171], [6.478, 3.997, 13.162], [12.772, 10.725, 6.779], [11.051, 4.665, 2.702], [1.038, 9.99, 12.642], [2.297, 13.737, 3.906], [7.931, 9.45, 0.636], [6.165, 0.336, 12.543], [3.846, 14.195, 9.961], [1.808, 3.001, 9.936], [4.463, 14.014, 6.996], [4.441, 7.779, 6.388], [5.204, 5.254, 5.125], [9.385, 3.937, 14.173], [10.746, 6.413, 8.383], [12.04, 2.327, 12.474], [0.926, 8.602, 0.694], [9.593, 9.043, 7.589], [8.733, 13.282, 10.187], [12.813, 4.479, 9.613], [13.719, 11.545, 4.087]], "Se": [[1.614, 7.353, 2.58], [0.276, 10.111, 7.828], [3.812, 8.803, 8.46], [11.684, 2.35, 2.824], [4.155, 12.832, 2.688], [12.412, 4.593, 11.97], [4.706, 13.147, 11.93], [4.506, 9.387, 4.644], [4.99, 5.854, 13.37], [8.791, 13.645, 3.951], [12.949, 6.817, 9.207], [13.609, 13.211, 9.227], [8.113, 0.76, 11.282], [5.957, 10.834, 0.554], [8.015, 8.617, 2.863], [8.031, 10.181, 6.259], [2.005, 7.446, 9.064], [5.722, 2.956, 5.56], [7.901, 1.193, 3.423], [10.546, 1.862, 14.242], [11.224, 10.446, 8.546], [7.862, 7.796, 13.473], [5.108, 6.776, 11.232], [3.735, 3.832, 8.856], [1.883, 0.752, 10.695], [10.102, 10.236, 0.091], [3.315, 12.483, 8.391], [13.471, 13.736, 13.12], [10.418, 12.201, 11.501], [9.339, 13.826, 7.941], [1.487, 10.873, 0.262], [3.034, 5.951, 5.852], [14.206, 4.571, 0.539], [4.752, 8.837, 0.879], [14.155, 1.434, 13.05], [6.144, 12.955, 5.748], [12.949, 9.394, 4.811], [1.912, 4.069, 0.962], [8.535, 4.468, 12.012], [10.475, 7.332, 6.215], [9.728, 9.029, 12.579], [1.593, 4.667, 11.625], [8.979, 7.645, 9.449], [5.402, 0.868, 8.665], [2.694, 0.23, 14.314], [13.314, 12.026, 1.803], [9.783, 13.072, 1.932], [12.551, 12.85, 5.682], [4.946, 2.372, 12.415], [2.932, 0.668, 5.665], [1.515, 11.58, 4.549], [5.363, 5.796, 2.804], [1.664, 7.756, 13.129], [2.156, 11.122, 10.92], [6.744, 14.213, 0.215], [4.413, 2.124, 2.301], [12.661, 5.91, 3.947], [14.374, 3.046, 8.569], [7.697, 3.121, 6.811], [13.364, 10.136, 11.748], [7.359, 3.573, 0.772], [7.047, 11.673, 9.688], [8.934, 4.852, 3.73], [13.128, 8.315, 0.932], [10.704, 4.053, 8.529], [0.673, 0.728, 3.022], [11.362, 2.268, 5.158], [6.555, 6.651, 6.468], [11.403, 1.257, 10.443], [10.826, 5.626, 0.523], [11.985, 13.905, 2.076]]}}, "run_times": ["melt and quench on a learned NEP in LAMMPS, and an anneal on PET-MAD-S 1.6, 6 runs (100 atoms): 1,033 to 1,195 s each on 4 vCPUs (AMD EPYC).", "r²SCAN+rVV10 relaxation in VASP, 6 runs (100 atoms): 370 to 1,486 s each on 16 vCPUs (AMD EPYC, Intel Xeon).", "r²SCAN response to a field in VASP, 4 runs (100 atoms): 935 to 3,420 s each on 16 vCPUs (AMD EPYC, Intel Xeon).", "r²SCAN+rVV10 force constants in VASP, 4 runs (100 atoms): 425 to 513 s each on 16 vCPUs (AMD EPYC, Intel Xeon).", "r²SCAN+rVV10 elastic constants in VASP, 6 runs (100 atoms): 825 to 1,074 s each on 16 vCPUs (AMD EPYC, Intel Xeon).", "HSE06 levels in VASP, 4 runs (100 atoms): 151 to 190 s each on 16 vCPUs (Intel Xeon).", "r²SCAN optical spectrum in VASP, 4 runs (100 atoms): 423 to 475 s each on 16 vCPUs (Intel Xeon)."]}